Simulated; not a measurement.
{"formula": "SiB3", "space_group": "Imma", "property": "Bader charges", "method": {"name": "r²SCAN, with Bader's analysis of the density", "program": "our DFT code", "known_error": "In our tests on over 100 crystals, our DFT code's and VASP's mean charges of an element differed by 0.01 e in the median, and by about 0.3 e at most, in perchlorates, where our DFT code's match a calculation with all the electrons."}, "notes": ["Sites are numbered by element in the order of the structure's list, and are given only where an element's atoms differ by 0.05 e or more.", "A Bader charge is not an oxidation state: in a salt it's usually smaller, and in an alloy it also counts how the atoms share the space.", "Our own script averages the atoms' charges, and gives any maximum of the density on a bond between two like atoms of a non-metal or metalloid to those atoms.", "The remaining notes are on the crystal's structure and ground state.", "The gap in r²SCAN is typically 20 to 30% too narrow, by our tests."], "values": {"mean_charges_e": {"Si": 1.09, "B": -0.36}, "charges_of_unlike_sites_e": {"Si1": 1.23, "Si2": 0.94, "B1": -0.64, "B2": -0.67, "B3": -0.55, "B4": 0.12}, "mean_basin_volumes_Å3": {"Si": 12.9, "B": 9.3}}, "structure": {"cell": {"a": 8.364, "b": 12.555, "c": 6.205}, "sites": [["Si", "8h", 0, 0.1546, 0.0025], ["Si", "8i", 0.2315, 0.25, 0.5637], ["B", "8h", 0, 0.0691, 0.7287], ["B", "8h", 0, 0.0744, 0.2764], ["B", "16j", 0.1107, 0.1126, 0.5027], ["B", "16j", 0.1749, 0.0016, 0.3447]], "relaxed_in": "r²SCAN", "starting_structure": "a calculated one from the Materials Project"}, "ground_state": {"method": "r²SCAN", "program": "our DFT code", "energy_above_hull_meV_per_atom": 0, "magnetic_order": "none"}, "run_times": {"this_property": ["Our DFT code, r²SCAN single point with Bader charges (32 atoms, 135 k-points): 15 s on 16 vCPUs (AMD EPYC)."]}}